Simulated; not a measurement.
{"formula": "Cd3ZnO4", "space_group": "Pmn2_1", "property": "second-order optical susceptibility", "method": {"name": "r²SCAN perturbation theory to third order, for the electrons at low frequency with the ions held", "program": "The DFT code, with our own scripts for the figures over directions", "known_error": "The error of these figures isn't known, since our tests against measurement counted no such run."}, "notes": ["The response has local fields but no excitons, and keeps r²SCAN's own gap, which is about 0.3 eV on its k-mesh, though a mesh can miss the band edges.", "r²SCAN can make the gap of an oxide of Zn far too narrow and the electrons' response too large, as in our tests it made ZnO's d₃₃ three times what Zu et al. (arXiv:2304.14532) measured.", "The remaining notes are on the crystal's structure and ground state.", "The gap of an oxide of Zn, Cd, In or tetravalent Sn in r²SCAN is often half the real one."], "caution": "Some of these results are doubtful; see the notes after them.", "values": {"powder_d_pm_per_V": null, "largest_d_with_pump_and_harmonic_polarised_alike_pm_per_V": null}, "structure": {"cell": {"a": 7.052, "b": 6.117, "c": 5.57}, "sites": [["Cd", "2a", 0, 0.1581, 0], ["Cd", "4b", 0.2477, 0.3307, 0.498], ["Zn", "2a", 0, 0.8292, 0.4963], ["O", "2a", 0, 0.1361, 0.6028], ["O", "2a", 0, 0.8259, 0.1433], ["O", "4b", 0.233, 0.6771, 0.6003]], "relaxed_in": "r²SCAN", "starting_structure": "a calculated one from the Alexandria database"}, "ground_state": {"method": "r²SCAN", "program": "dft", "energy_above_hull_meV_per_atom": 62, "magnetic_order": "none"}, "notes_on_the_results": {"notes": ["This run failed a check, so its figures are only in these notes, as calculated, and aren't given as values. In r²SCAN the gap is only 0.27 eV, under our limit of 0.3 eV, below which a response of third order may be far off. In r²SCAN the least direct gap is only 0.27 eV, under our limit of 0.7 eV, below which a response of third order depends strongly on the gap, and may not be converged.", "d = χ⁽²⁾/2 in pm/V, with x, y and z along a, b and c: d₃₁ = −160, d₃₂ = −147, d₃₃ = +111, and symmetry gives the rest.", "Kurtz and Perry's root mean square over orientations, as for a powder, is 144 pm/V. With the pump and its harmonic polarised alike, d reaches 166 pm/V, at θ = 59° from z and φ = 0° from x.", "The electrons' refractive index at low frequency is 2.675 for light polarised along a, 2.666 along b and 2.552 along c. Miller's ratio, the powder's d over the cube of the mean susceptibility of 5.93, is 0.691 pm/V. The run bounds its own numerical error at 0.56 pm/V in an entry of d."]}, "run_times": {"this_property": ["r²SCAN DFPT Raman tensors and χ⁽²⁾ with their ground state (16 atoms, 4×4×4 k-mesh, 640-point k-mesh for the density and further k-points of its own for the field's response): 19 min on 16 vCPUs (AMD EPYC)."]}}